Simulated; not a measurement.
{"formula": "AgPdF6", "space_group": "Cc", "property": "piezoelectric response", "method": {"name": "r²SCAN, from the Berry phases and stresses of strained cells, the Born charges and the vibrations at Γ, at 0 K, with those charges from Berry phases, and with the electronic permittivity in HSE06, in its magnetic order", "program": "dft", "known_error": "In our tests of r²SCAN on three crystals like wurtzite, d₃₃ was 2 to 20% from the measured one, and a soft crystal's coefficients, or those whose electrons' and atoms' parts largely cancel, can be much further off; none of those tests was on a magnet."}, "notes": ["Perturbation theory here doesn't take r²SCAN with spin, so the electronic permittivity, on which k² and g rest in part, is HSE06's. In our tests HSE06's electronic permittivity was 5% below the measured one in MnO, and 7 to 25% below PBEsol+U's in four oxides.", "The coefficients are the independent ones of one domain, in Voigt's notation, with x along a and y in the plane of a and b. e is for a held strain, and d for a free crystal. Both change sign in the inverted crystal.", "The remaining notes are on the crystal's structure and ground state.", "r²SCAN can choose the wrong magnetic order, or give one to a crystal that really has none."], "caution": "Some of these results are doubtful; see the notes after them.", "values": {"largest_longitudinal_e_C_per_m2": 0.33, "largest_longitudinal_d_pC_per_N": null, "largest_shear_d_pC_per_N": null, "size_of_hydrostatic_d_pC_per_N": 5.3, "largest_longitudinal_g_mV_m_per_N": 88.9, "largest_thickness_coupling_k2_percent": 3.0, "largest_shear_thickness_coupling_k2_percent": null, "largest_clamped_film_e31f_C_per_m2": 0.53, "largest_harvesting_figure_GPa": null, "e_C_per_m2": {"e11": -0.25, "e12": -0.2, "e13": -0.25, "e15": -0.12, "e24": -0.19, "e26": 0.41, "e31": 0.01, "e32": 0.01, "e33": 0.01, "e35": -0.06}, "d_pC_per_N": null, "elastic_constants_GPa": {"C11": 58.3, "C12": 28.4, "C13": 36.7, "C22": 58.9, "C23": 37.3, "C33": 77.7, "C44": 29.9, "C55": 16.4, "C66": 14.4, "C15": 6.9, "C25": -7.1, "C35": 3.8, "C46": -5.7}}, "structure": {"cell": {"a": 4.99, "b": 8.648, "c": 9.748, "beta": 91.53}, "sites": [["Ag", "4a", 0, 0.1644, 0], ["Pd", "4a", 0.0135, 0.4749, 0.7493], ["F", "4a", 0.1587, 0.3635, 0.3655], ["F", "4a", 0.1859, 0.3195, 0.8665], ["F", "4a", 0.2114, 0.0308, 0.3622], ["F", "4a", 0.3293, 0.49, 0.6359], ["F", "4a", 0.3522, 0.1274, 0.6348], ["F", "4a", 0.362, 0.1817, 0.1306]], "relaxed_in": "r²SCAN", "starting_structure": "a calculated one from the Alexandria database"}, "ground_state": {"method": "r²SCAN", "program": "dft", "energy_above_hull_meV_per_atom": 0, "magnetic_order": "ferromagnetic"}, "notes_on_the_results": {"notes": ["Those differ slightly, which adds to the error of any difference between the runs, and can by itself fail a check.", "The longitudinal e is largest in size along (x, y, z) = (0.87, 0.00, 0.49), at −0.33 C/m². Of that, −0.07 comes from the electrons with the atoms held, and −0.26 from the atoms' shifts.", "A plate's most nearly longitudinal thickness vibration has a coupling k² of up to 3.0%, with the plate's normal along (x, y, z) = (0.94, 0.00, 0.33). Along it, the static permittivity with the cell held is 5.7, and the stiffness against stretching is 69 GPa. A shear thickness vibration's k² is too unsure to count as a result, since a small error in the forces would change it by more than a quarter.", "In a film that its substrate holds in the plane, the transverse coefficient e₃₁,f, which is the charge on its faces for a stretch in the plane, is up to 0.53 C/m² in size, with the film's normal along (x, y, z) = (−0.56, 0.75, 0.35). With that normal, e₃₁,f is +0.53 C/m² for a stretch along (x, y, z) = (0.75, 0.64, −0.16), against +0.31 for one across that. Of the +0.53, −0.01 comes from the electrons with the atoms held, and +0.54 from the atoms' shifts, to which the vibration at 36 cm⁻¹ (49% F and 47% Pd, by kinetic energy) gives +0.41. Its square over the permittivity is too unsure to count as a result, since a small error in the forces would change that by more than a quarter.", "The strain coefficients d are too unsure to count one by one, since together they would change by more than a quarter with C₁₁, C₂₂, … C₆₆ each 1 GPa stiffer and the vibrations stiffer by their likely error. Most of that change comes from the vibrations, the lowest of which is at 36 cm⁻¹. So stiffened, the largest longitudinal d would be 6.2 pC/N and the largest shear coefficient would be 19.4 pC/N. A plate's largest voltage coefficient g is less sensitive, and is 88.9 mV m/N in size, with the field along (x, y, z) = (0.81, 0.00, 0.59). The hydrostatic coefficient, which is the polarisation that an equal pressure on all sides gives, is less sensitive, and is 5.3 pC/N in size.", "Those oversensitive figures came out as follows: the shear k² 5.0%, e₃₁,f²/ε 2.7 GPa, the largest longitudinal d 9.3 pC/N and the largest shear coefficient 27.7 pC/N.", "For comparison, the crystal was relaxed again and calculated wholly in PBEsol, with a U of 5 eV on Ag. Its volume there is 0.9% larger. Its gap on the k-mesh is then 0.65 eV. That gives a largest longitudinal e of 0.35 C/m² and d of 8.3 pC/N, though a small error in the forces would change that d by more than a quarter. That relaxation, and any run in PBEsol with phonons or Berry phases, count in this record's times, but not in its values.", "The remaining notes are on the crystal's structure and ground state.", "The crystal's relaxation began in space group P-31c with 16 atoms in the primitive cell, and didn't keep that symmetry.", "Without a U, the gap in r²SCAN of a compound with moments on an open d shell can be several times too narrow."]}, "run_times": {"this_property": ["r²SCAN finite-difference Γ-point phonons with their ground state (16 atoms, 240 k-points, spin-polarised): 22 min on 16 vCPUs (Intel Xeon).", "r²SCAN single point with Berry-phase polarisation, 58 runs (16 atoms, spin-polarised): from 39 s to 3.8 min (both of those: 256 k-points) on 16 vCPUs (Intel Xeon), summing to 68 min.", "HSE06 single point (16 atoms, 48 k-points, spin-polarised): 92 s on 16 vCPUs (Intel Xeon).", "HSE06 DFPT permittivity and Born charges with their ground state (16 atoms, 48 k-points, further k-points of its own for the field's response, spin-polarised): 12 min on 32 vCPUs (Intel Xeon).", "r²SCAN finite-difference Γ-point phonons with their ground state (16 atoms, 768 k-points, spin-polarised): 1.9 h on 16 vCPUs (Intel Xeon).", "PBEsol+U single point, 2 runs (32 atoms, 24 k-points, spin-polarised): 38 to 58 s each on 4 vCPUs (Intel Xeon).", "PBEsol+U single point, 3 runs (spin-polarised): from 20 s (16 atoms, 180 k-points) to 3.4 min (32 atoms, 128 k-points) on 16 vCPUs (Intel Xeon), summing to 5.5 min.", "PBEsol+U search for the lowest filling of the orbitals (32 atoms, 6 k-points, spin-polarised, light settings): 2.0 min on 4 vCPUs (Intel Xeon).", "PBEsol+U relaxation (32 atoms, 54 k-points, spin-polarised, 7 steps): 79 s on 16 vCPUs (Intel Xeon).", "PBEsol+U single point with band energies, 2 runs (16 atoms, 180 k-points, spin-polarised): 28 s (bands at 34 k-points) and 42 s (bands at 152 k-points) on 16 vCPUs (Intel Xeon).", "PBEsol+U DFPT Γ-point phonons, permittivity and Born charges with their ground state (16 atoms, 180 k-points, further k-points of its own for the field's response, spin-polarised): 7.4 min on 16 vCPUs (Intel Xeon).", "PBEsol+U DFPT Γ-point phonons with their ground state (16 atoms, 768 k-points, spin-polarised): 20 min on 16 vCPUs (Intel Xeon).", "PBEsol+U single point with Berry-phase polarisation, 9 runs (16 atoms, 405 k-points, spin-polarised): 21 to 86 s each on 16 vCPUs (Intel Xeon), summing to 8.0 min.", "Together these used 72 vCPU-hours."]}}